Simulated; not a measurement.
{"formula": "SrPd2Sn2", "space_group": "I4/mmm", "property": "plasma frequency and Fermi velocity", "method": {"name": "r²SCAN", "program": "The DFT code and BoltzTraP2 26.3.1", "known_error": "In our tests on 28 metals, its plasma frequencies missed the measured ones by 13% in the median and were mostly too high, most of all in the magnets Fe and FeSn, at 1.7 and 2.6 times the measured."}, "notes": ["BoltzTraP2 interpolated the bands from 399 irreducible k-points. The sums over the Fermi surface are at 300 K, without spin–orbit coupling. The plasma frequency is Drude's, unscreened. All electrons are taken to have one mean free path λ, which isn't calculated. Correlations that make electrons heavier are left out."], "caution": "The crystal's structure or ground state is in some doubt; see the notes after the results.", "values": {"plasma_frequency_eV": 5.41, "rms_fermi_velocity_1e5_m_per_s": 7.16, "resistivity_times_mean_free_path_1e-16_ohm_m2": 12.5, "lowest_plasma_frequency_eV": 5.33, "highest_plasma_frequency_eV": 5.55, "resistivity_times_mean_free_path_along_best_axis_1e-16_ohm_m2": 12.1, "resistivity_times_mean_free_path_along_worst_axis_1e-16_ohm_m2": 13.4}, "structure": {"cell": {"a": 4.697, "c": 10.821}, "sites": [["Sr", "2a", 0, 0, 0], ["Pd", "4d", 0, 0.5, 0.25], ["Sn", "4e", 0, 0, 0.3642]], "relaxed_in": "r²SCAN", "starting_structure": "a calculated one from the Alexandria database"}, "ground_state": {"method": "r²SCAN", "program": "dft", "energy_above_hull_meV_per_atom": 26, "magnetic_order": "none"}, "notes_on_the_results": {"notes": ["The plasma frequency is 5.33 eV in the ab plane and 5.55 along c, with a root mean square of 5.41. On their own k-mesh, these sums have 0.52 states per eV and atom at the Fermi level.", "The resistivity times λ is 12.1 × 10⁻¹⁶ Ω m² in the ab plane and 13.4 along c, with a harmonic mean of 12.5.", "The remaining notes are on the crystal's structure and ground state.", "The crystal lies 26 meV per atom above another structure of this formula, one from OQMD in space group P2_1/m."]}, "run_times": {"this_property": ["r²SCAN single point with band energies, 4 runs (5 atoms, 400 k-points): from 11 s (bands at 66 k-points) to 37 s (bands at 320 k-points) on 4 vCPUs (Intel Xeon), summing to 1.7 min.", "r²SCAN single point with band energies (5 atoms, 400 k-points, bands at 399 k-points): 3 s on 16 vCPUs (AMD EPYC).", "BoltzTraP2, band interpolation and Boltzmann transport, 3 runs (5 atoms, 4 bands): from 6 s (161 irreducible k-points) to 7 s (399 irreducible k-points) on 4 vCPUs (AMD EPYC), summing to 20 s.", "Together these used 8.9 vCPU-minutes."]}}